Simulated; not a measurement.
{"series": "Ions by the loss of X from Fe(CO)3X, in the gas", "what_changes": "the ligand X", "about": "These values are gathered from the members' own records, and the series may have further members that aren't given here. A pair of members is compared in the methods that have both. The methods disagree on it if two put it in opposite orders, each by more than any stated margin, and it's otherwise too close to tell if one is within that margin. Signs are counted likewise. A percentage is null where the mean size is within the margin. Agreement between methods doesn't show that they're right.", "quantities": [{"quantity": "the threshold at 0 K of dissociative attachment, with the electron on what is lost, in eV", "methods_and_checks": ["A threshold is the least energy that an electron has to bring for the parts at rest, with no barrier or resonance calculated, and a negative one means that the step gives out energy. Single points in PySCF, in a triple-zeta basis with diffuse functions (quadruple zeta for CCSD(T)), on ωB97X-D3(BJ) structures, with a shared spin–orbit shift and, unless the value is vertical, zero-point energy. A member may never have been made. Each ion has the lowest form that any start reached. Other isomers weren't searched for, and may lie lower. Thresholds of attachment aren't checked against measurements."], "members": [{"member": "e⁻ + FeH(CO)3 → Fe(CO)3 + H⁻ (X = H)", "note": "In the reference determinant of CCSD(T), Fe(CO)3 is a mixture of spins (⟨S²⟩ is 2.20, against 2.00 for a pure triplet), which makes CCSD(T) and B2GP-PLYP-D3(BJ) less sure.", "ωB97M-V": 1.9, "PBE0-D3(BJ)": 1.93, "r²SCAN-D4": 1.92, "B2GP-PLYP-D3(BJ)": 2.24, "CCSD(T)": 1.99}, {"member": "e⁻ + FeF(CO)3 → Fe(CO)3 + F⁻ (X = F)", "note": "The methods disagree on the spin of FeF(CO)3: the doublet is lower in r²SCAN-D4, by up to 0.13 eV. The relaxed FeF(CO)3 is taken as the quartet in every method. CCSD(T) is unsure, since its triples move it by 0.60 eV for this value. Its own record has more doubts.", "ωB97M-V": 1.34, "PBE0-D3(BJ)": 1.12, "r²SCAN-D4": 0.9, "B2GP-PLYP-D3(BJ)": 0.55, "CCSD(T)": 1.12}, {"member": "e⁻ + FeCl(CO)3 → Fe(CO)3 + Cl⁻ (X = Cl)", "note": "The methods disagree on the spin of FeCl(CO)3: the quartet is lower in ωB97M-V, by up to 0.09 eV. The relaxed FeCl(CO)3 is taken as the doublet in every method. In the reference determinant of CCSD(T), Fe(CO)3 is a mixture of spins (⟨S²⟩ is 2.20, against 2.00 for a pure triplet), which makes CCSD(T) and B2GP-PLYP-D3(BJ) less sure.", "ωB97M-V": 0.07, "PBE0-D3(BJ)": -0.06, "r²SCAN-D4": -0.12, "B2GP-PLYP-D3(BJ)": 0.04, "CCSD(T)": 0.08}, {"member": "e⁻ + FeBr(CO)3 → Fe(CO)3 + Br⁻ (X = Br)", "note": "The methods disagree on the spin of FeBr(CO)3: the quartet is lower in ωB97M-V, by up to 0.05 eV. The relaxed FeBr(CO)3 is taken as the doublet in every method. In the reference determinant of CCSD(T), Fe(CO)3 is a mixture of spins (⟨S²⟩ is 2.20, against 2.00 for a pure triplet), which makes CCSD(T) and B2GP-PLYP-D3(BJ) less sure.", "ωB97M-V": -0.16, "PBE0-D3(BJ)": -0.26, "r²SCAN-D4": -0.34, "B2GP-PLYP-D3(BJ)": -0.14, "CCSD(T)": -0.15}, {"member": "e⁻ + FeI(CO)3 → Fe(CO)3 + I⁻ (X = I)", "note": "The methods disagree on the spin of FeI(CO)3: the quartet is lower in ωB97M-V, by up to 0.02 eV. The relaxed FeI(CO)3 is taken as the doublet in every method. In the reference determinant of CCSD(T), Fe(CO)3 is a mixture of spins (⟨S²⟩ is 2.20, against 2.00 for a pure triplet), which makes CCSD(T) and B2GP-PLYP-D3(BJ) less sure.", "ωB97M-V": -0.43, "PBE0-D3(BJ)": -0.47, "r²SCAN-D4": -0.56, "B2GP-PLYP-D3(BJ)": -0.3, "CCSD(T)": -0.39}], "agreement": {"margin": 0.05, "all methods": {"on_each_member's_sign": {"agree": 4, "disagree": 1}, "on_each_pair's_order": {"agree": 10, "disagree": 0}}, "PBE0-D3(BJ) against ωB97M-V": {"on_each_member's_sign": {"agree": 4, "disagree": 1}, "on_each_pair's_order": {"agree": 10, "disagree": 0}, "mean_difference": -0.092, "mean_absolute_difference_as_percent_of_the_mean_size": 13.3, "mean_absolute_difference_in_changes_between_members_as_percent_of_their_mean_size": 9.6}, "r²SCAN-D4 against ωB97M-V": {"on_each_member's_sign": {"agree": 4, "disagree": 1}, "on_each_pair's_order": {"agree": 10, "disagree": 0}, "mean_difference": -0.184, "mean_absolute_difference_as_percent_of_the_mean_size": 24.6, "mean_absolute_difference_in_changes_between_members_as_percent_of_their_mean_size": 15.9}, "B2GP-PLYP-D3(BJ) against ωB97M-V": {"on_each_member's_sign": {"agree": 4, "disagree": 0, "too_close_to_tell": 1}, "on_each_pair's_order": {"agree": 10, "disagree": 0}, "mean_difference": -0.066, "mean_absolute_difference_as_percent_of_the_mean_size": 33.6, "mean_absolute_difference_in_changes_between_members_as_percent_of_their_mean_size": 39.3}, "CCSD(T) against ωB97M-V": {"on_each_member's_sign": {"agree": 5, "disagree": 0}, "on_each_pair's_order": {"agree": 10, "disagree": 0}, "mean_difference": -0.014, "mean_absolute_difference_as_percent_of_the_mean_size": 9.5, "mean_absolute_difference_in_changes_between_members_as_percent_of_their_mean_size": 10.6}}}, {"quantity": "the threshold at 0 K of dissociative ionisation, in eV", "methods_and_checks": ["A threshold is the least energy that an electron has to bring for the parts at rest, with no barrier or resonance calculated, and a negative one means that the step gives out energy. Single points in PySCF, in a triple-zeta basis with diffuse functions (quadruple zeta for CCSD(T)), on ωB97X-D3(BJ) structures, with a shared spin–orbit shift and, unless the value is vertical, zero-point energy. A member may never have been made. Each ion has the lowest form that any start reached. Other isomers weren't searched for, and may lie lower. The check that follows covers only the members that are marked as within it. On 16 measured thresholds of dissociative ionisation (of halomethanes, three hydrides and three carbonyls), ωB97M-V is off by a mean of 0.25 eV (2.1%), which passes the limit of 3% that was set beforehand, as do its trends."], "members": [{"member": "e⁻ + FeH(CO)3 → Fe(CO)3⁺ + H + 2 e⁻ (X = H)", "note": "ωB97M-V is 0.59 eV from CCSD(T) for this value, so the main value is unsure. CCSD(T) is unsure, since its triples move it by 1.01 eV for this value.", "ωB97M-V": 9.28, "PBE0-D3(BJ)": 9.56, "r²SCAN-D4": 10.43, "B2GP-PLYP-D3(BJ)": 10.06, "CCSD(T)": 9.88}, {"member": "e⁻ + FeF(CO)3 → Fe(CO)3⁺ + F + 2 e⁻ (X = F)", "note": "The methods disagree on the spin of FeF(CO)3: the doublet is lower in r²SCAN-D4, by up to 0.13 eV. The relaxed FeF(CO)3 is taken as the quartet in every method. In the reference determinant of B2GP-PLYP-D3(BJ), FeF(CO)3 is a mixture of spins (⟨S²⟩ is 4.19, against 3.75 for a pure quartet), which makes B2GP-PLYP-D3(BJ) less sure.", "ωB97M-V": 11.3, "PBE0-D3(BJ)": 11.39, "r²SCAN-D4": 12.02, "B2GP-PLYP-D3(BJ)": 11.21, "CCSD(T)": 11.62}, {"member": "e⁻ + FeCl(CO)3 → Fe(CO)3⁺ + Cl + 2 e⁻ (X = Cl)", "note": "The methods disagree on the spin of FeCl(CO)3: the quartet is lower in ωB97M-V, by up to 0.09 eV. The relaxed FeCl(CO)3 is taken as the doublet in every method. ωB97M-V is 0.49 eV from CCSD(T) for this value, so the main value is unsure. Its own record has more doubts.", "ωB97M-V": 10.28, "PBE0-D3(BJ)": 10.51, "r²SCAN-D4": 11.28, "B2GP-PLYP-D3(BJ)": 10.86, "CCSD(T)": 10.76}, {"member": "e⁻ + FeBr(CO)3 → Fe(CO)3⁺ + Br + 2 e⁻ (X = Br)", "note": "The methods disagree on the spin of FeBr(CO)3: the quartet is lower in ωB97M-V, by up to 0.05 eV. The relaxed FeBr(CO)3 is taken as the doublet in every method. ωB97M-V is 0.58 eV from CCSD(T) for this value, so the main value is unsure. Its own record has more doubts.", "ωB97M-V": 9.69, "PBE0-D3(BJ)": 10.05, "r²SCAN-D4": 10.83, "B2GP-PLYP-D3(BJ)": 10.4, "CCSD(T)": 10.27}, {"member": "e⁻ + FeI(CO)3 → Fe(CO)3⁺ + I + 2 e⁻ (X = I)", "note": "The methods disagree on the spin of FeI(CO)3: the quartet is lower in ωB97M-V, by up to 0.02 eV. The relaxed FeI(CO)3 is taken as the doublet in every method. ωB97M-V is 0.59 eV from CCSD(T) for this value, so the main value is unsure. Its own record has more doubts.", "ωB97M-V": 9.12, "PBE0-D3(BJ)": 9.55, "r²SCAN-D4": 10.28, "B2GP-PLYP-D3(BJ)": 9.92, "CCSD(T)": 9.71}], "agreement": {"margin": 0.05, "all methods": {"on_each_member's_sign": {"agree": 5, "disagree": 0}, "on_each_pair's_order": {"agree": 9, "disagree": 0, "too_close_to_tell": 1}}, "PBE0-D3(BJ) against ωB97M-V": {"on_each_member's_sign": {"agree": 5, "disagree": 0}, "on_each_pair's_order": {"agree": 9, "disagree": 0, "too_close_to_tell": 1}, "mean_difference": 0.278, "mean_absolute_difference_as_percent_of_the_mean_size": 2.8, "mean_absolute_difference_in_changes_between_members_as_percent_of_their_mean_size": 15.1}, "r²SCAN-D4 against ωB97M-V": {"on_each_member's_sign": {"agree": 5, "disagree": 0}, "on_each_pair's_order": {"agree": 10, "disagree": 0}, "mean_difference": 1.03, "mean_absolute_difference_as_percent_of_the_mean_size": 10.4, "mean_absolute_difference_in_changes_between_members_as_percent_of_their_mean_size": 19.2}, "B2GP-PLYP-D3(BJ) against ωB97M-V": {"on_each_member's_sign": {"agree": 5, "disagree": 0}, "on_each_pair's_order": {"agree": 10, "disagree": 0}, "mean_difference": 0.556, "mean_absolute_difference_as_percent_of_the_mean_size": 6.0, "mean_absolute_difference_in_changes_between_members_as_percent_of_their_mean_size": 36.9}, "CCSD(T) against ωB97M-V": {"on_each_member's_sign": {"agree": 5, "disagree": 0}, "on_each_pair's_order": {"agree": 10, "disagree": 0}, "mean_difference": 0.514, "mean_absolute_difference_as_percent_of_the_mean_size": 5.2, "mean_absolute_difference_in_changes_between_members_as_percent_of_their_mean_size": 12.5}}}, {"quantity": "the threshold at 0 K of dissociative attachment, with the electron on what remains, in eV", "methods_and_checks": ["A threshold is the least energy that an electron has to bring for the parts at rest, with no barrier or resonance calculated, and a negative one means that the step gives out energy. Single points in PySCF, in a triple-zeta basis with diffuse functions (quadruple zeta for CCSD(T)), on ωB97X-D3(BJ) structures, with a shared spin–orbit shift and, unless the value is vertical, zero-point energy. A member may never have been made. Each ion has the lowest form that any start reached. Other isomers weren't searched for, and may lie lower. Thresholds of attachment aren't checked against measurements."], "members": [{"member": "e⁻ + FeH(CO)3 → Fe(CO)3⁻ + H (X = H)", "note": "The methods disagree on the spin of Fe(CO)3⁻: the quartet is lower in B2GP-PLYP-D3(BJ), by up to 0.21 eV. The relaxed Fe(CO)3⁻ is taken as the doublet in every method. In the reference determinant of CCSD(T), Fe(CO)3⁻ is a mixture of spins (⟨S²⟩ is 1.29, against 0.75 for a pure doublet), which makes CCSD(T) and B2GP-PLYP-D3(BJ) less sure.", "ωB97M-V": 1.3, "PBE0-D3(BJ)": 0.93, "r²SCAN-D4": 0.68, "B2GP-PLYP-D3(BJ)": 1.27, "CCSD(T)": 0.97}, {"member": "e⁻ + FeF(CO)3 → Fe(CO)3⁻ + F (X = F)", "note": "The methods disagree on the spin of FeF(CO)3: the doublet is lower in r²SCAN-D4, by up to 0.13 eV. The relaxed FeF(CO)3 is taken as the quartet in every method. The methods disagree on the spin of Fe(CO)3⁻: the quartet is lower in B2GP-PLYP-D3(BJ), by up to 0.21 eV. The relaxed Fe(CO)3⁻ is taken as the doublet in every method. Its own record has more doubts.", "ωB97M-V": 3.32, "PBE0-D3(BJ)": 2.76, "r²SCAN-D4": 2.27, "B2GP-PLYP-D3(BJ)": 2.42, "CCSD(T)": 2.71}, {"member": "e⁻ + FeCl(CO)3 → Fe(CO)3⁻ + Cl (X = Cl)", "note": "The methods disagree on the spin of FeCl(CO)3: the quartet is lower in ωB97M-V, by up to 0.09 eV. The relaxed FeCl(CO)3 is taken as the doublet in every method. The methods disagree on the spin of Fe(CO)3⁻: the quartet is lower in B2GP-PLYP-D3(BJ), by up to 0.21 eV. The relaxed Fe(CO)3⁻ is taken as the doublet in every method. Its own record has more doubts.", "ωB97M-V": 2.3, "PBE0-D3(BJ)": 1.89, "r²SCAN-D4": 1.53, "B2GP-PLYP-D3(BJ)": 2.07, "CCSD(T)": 1.85}, {"member": "e⁻ + FeBr(CO)3 → Fe(CO)3⁻ + Br (X = Br)", "note": "The methods disagree on the spin of FeBr(CO)3: the quartet is lower in ωB97M-V, by up to 0.05 eV. The relaxed FeBr(CO)3 is taken as the doublet in every method. The methods disagree on the spin of Fe(CO)3⁻: the quartet is lower in B2GP-PLYP-D3(BJ), by up to 0.21 eV. The relaxed Fe(CO)3⁻ is taken as the doublet in every method. Its own record has more doubts.", "ωB97M-V": 1.71, "PBE0-D3(BJ)": 1.42, "r²SCAN-D4": 1.08, "B2GP-PLYP-D3(BJ)": 1.61, "CCSD(T)": 1.36}, {"member": "e⁻ + FeI(CO)3 → Fe(CO)3⁻ + I (X = I)", "note": "The methods disagree on the spin of FeI(CO)3: the quartet is lower in ωB97M-V, by up to 0.02 eV. The relaxed FeI(CO)3 is taken as the doublet in every method. The methods disagree on the spin of Fe(CO)3⁻: the quartet is lower in B2GP-PLYP-D3(BJ), by up to 0.21 eV. The relaxed Fe(CO)3⁻ is taken as the doublet in every method. Its own record has more doubts.", "ωB97M-V": 1.14, "PBE0-D3(BJ)": 0.92, "r²SCAN-D4": 0.53, "B2GP-PLYP-D3(BJ)": 1.13, "CCSD(T)": 0.8}], "agreement": {"margin": 0.05, "all methods": {"on_each_member's_sign": {"agree": 5, "disagree": 0}, "on_each_pair's_order": {"agree": 9, "disagree": 0, "too_close_to_tell": 1}}, "PBE0-D3(BJ) against ωB97M-V": {"on_each_member's_sign": {"agree": 5, "disagree": 0}, "on_each_pair's_order": {"agree": 9, "disagree": 0, "too_close_to_tell": 1}, "mean_difference": -0.37, "mean_absolute_difference_as_percent_of_the_mean_size": 18.9, "mean_absolute_difference_in_changes_between_members_as_percent_of_their_mean_size": 14.9}, "r²SCAN-D4 against ωB97M-V": {"on_each_member's_sign": {"agree": 5, "disagree": 0}, "on_each_pair's_order": {"agree": 10, "disagree": 0}, "mean_difference": -0.736, "mean_absolute_difference_as_percent_of_the_mean_size": 37.7, "mean_absolute_difference_in_changes_between_members_as_percent_of_their_mean_size": 19.2}, "B2GP-PLYP-D3(BJ) against ωB97M-V": {"on_each_member's_sign": {"agree": 5, "disagree": 0}, "on_each_pair's_order": {"agree": 10, "disagree": 0}, "mean_difference": -0.254, "mean_absolute_difference_as_percent_of_the_mean_size": 13.0, "mean_absolute_difference_in_changes_between_members_as_percent_of_their_mean_size": 36.9}, "CCSD(T) against ωB97M-V": {"on_each_member's_sign": {"agree": 5, "disagree": 0}, "on_each_pair's_order": {"agree": 10, "disagree": 0}, "mean_difference": -0.416, "mean_absolute_difference_as_percent_of_the_mean_size": 21.3, "mean_absolute_difference_in_changes_between_members_as_percent_of_their_mean_size": 12.5}}}]}